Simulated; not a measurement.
{"formula": "Pd8In2As", "space_group": "P4/mmm", "property": "plasma frequency and Fermi velocity", "method": {"name": "r²SCAN", "program": "The DFT code and BoltzTraP2 26.3.1", "known_error": "In our tests on 28 metals, its plasma frequencies missed the measured ones by 13% in the median and were mostly too high, most of all in the magnets Fe and FeSn, at 1.7 and 2.6 times the measured."}, "notes": ["BoltzTraP2 interpolated the bands from 288 irreducible k-points. The sums over the Fermi surface are at 300 K, without spin–orbit coupling. The plasma frequency is Drude's, unscreened. All electrons are taken to have one mean free path λ, which isn't calculated. Correlations that make electrons heavier are left out."], "values": {"plasma_frequency_eV": 3.91, "rms_fermi_velocity_1e5_m_per_s": 6.09, "resistivity_times_mean_free_path_1e-16_ohm_m2": 21.5, "lowest_plasma_frequency_eV": 3.41, "highest_plasma_frequency_eV": 4.13, "resistivity_times_mean_free_path_along_best_axis_1e-16_ohm_m2": 19.6, "resistivity_times_mean_free_path_along_worst_axis_1e-16_ohm_m2": 26.7}, "structure": {"cell": {"a": 4.013, "c": 10.988}, "sites": [["Pd", "2e", 0, 0.5, 0.5], ["Pd", "2g", 0, 0, 0.3192], ["Pd", "4i", 0, 0.5, 0.1351], ["In", "2h", 0.5, 0.5, 0.3197], ["As", "1a", 0, 0, 0]], "relaxed_in": "r²SCAN", "starting_structure": "a calculated one, made by putting other elements into a structure from the Materials Project or the Crystallography Open Database and relaxing it with the learned potential PET-OMat"}, "ground_state": {"method": "r²SCAN", "program": "dft", "energy_above_hull_meV_per_atom": 5, "magnetic_order": "none"}, "notes_on_the_results": {"notes": ["The plasma frequency is 4.13 eV in the ab plane and 3.41 along c, with a root mean square of 3.91. On their own k-mesh, these sums have 0.25 states per eV and atom at the Fermi level.", "The resistivity times λ is 19.6 × 10⁻¹⁶ Ω m² in the ab plane and 26.7 along c, with a harmonic mean of 21.5."]}, "run_times": {"this_property": ["r²SCAN single point with band energies (11 atoms, 256 k-points, bands at 50 k-points): 40 s on 4 vCPUs (Intel Xeon).", "r²SCAN single point with band energies, 4 runs (11 atoms, 256 k-points): from 10 s (bands at 288 k-points) to 44 s (bands at 320 k-points) on 16 vCPUs, summing to 98 s.", "BoltzTraP2, band interpolation and Boltzmann transport, 3 runs (11 atoms, 9 bands): from 6 s (50 irreducible k-points) to 6 s (288 irreducible k-points) on 4 vCPUs (Intel Xeon), summing to 18 s.", "Together these used 30 vCPU-minutes."]}}